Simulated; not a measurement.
{"formula": "RbAgS3", "space_group": "C2/c", "property": "refractive index and optical absorption", "method": {"name": "r²SCAN+rVV10 by independent particles, moved to HSE06's gap, without excitons, local fields, phonons or spin–orbit coupling", "program": "dft", "known_error": "In our tests on 54 crystals with direct gaps over 1.2 eV, it missed the refractive index measured below the gap by 3% on average, while Abbe numbers were about a quarter too high, and absorption near the edge was often only half the measured."}, "notes": ["Local fields, which are strong in a molecule or a molecular ion, would lower the index most along its bonds, and can halve the birefringence.", "The onsets share the error of HSE06's gap. In our tests on 80 compounds of Cu or Ag, HSE06 missed the measured gap by 0.35 eV on average, and was usually too narrow.", "Coordinates of k are in the reciprocal axes of the conventional cell.", "The remaining notes are on the crystal's structure and ground state.", "r²SCAN+rVV10 puts Cu's and Ag's filled d levels too high, so such a compound's gap is typically 0.6 to 1.1 eV too narrow, and can close."], "structure": {"cell": {"a": 6.164, "b": 11.961, "c": 7.408, "beta": 108.46}, "sites": [["Rb", "4e", 0, 0.1603, 0.25], ["Ag", "4e", 0, 0.4501, 0.25], ["S", "4e", 0, 0.8143, 0.25], ["S", "8f", 0.2531, 0.0837, 0.9341]], "relaxed_in": "r²SCAN+rVV10", "starting_structure": "a calculated one from the Alexandria database"}, "values": {"refractive_index_at_long_wavelengths": 2.33, "electronic_permittivity": 5.45, "refractive_index_at_589_nm": 2.57, "refractive_index_at_589_nm_by_polarisation": {"at 26° from c": 2.25, "along b": 2.42, "at 44° from a": 2.99}, "birefringence_at_long_wavelengths": 0.54, "birefringence_at_589_nm": 0.741, "abbe_number": null, "onset_of_direct_absorption_at_1_per_μm_eV": 2.42, "onset_above_band_gap_eV": 0.47, "onset_of_direct_absorption_at_10_per_μm_eV": 2.83, "direct_absorption_at_589_nm_per_μm": 0, "efficiency_of_an_ideal_solar_cell_0.5_μm_thick_by_direct_absorption_percent": 10.9}, "ground_state": {"method": "r²SCAN+rVV10", "program": "dft", "energy_above_hull_meV_per_atom": 57, "magnetic_order": "none"}, "notes_on_the_results": {"notes": ["Every transition is moved up by 0.72 eV, which makes the least direct gap 2.39 eV, as in HSE06. The band gap in HSE06 is 1.96 eV, and without phonons nothing is absorbed between the two.", "The transition across r²SCAN+rVV10's least direct gap, at a point near k = (0.38, 1, −0.42), is weak: its Kane energy 2|p|²/m is 0.32 eV, as a mean over polarisations. The first transition at that point whose mean Kane energy is 1 eV or more lies 1.42 eV higher.", "Some polarisation reaches 1 per μm at 2.39 eV, and at 2.51 eV all of them do, a spread of 0.11 eV. The first polarisation lies along b and the last at 33° from c, 90° apart.", "Up to 9 eV, the mean ε₂, smoothed by 0.1 eV, has peaks of 7.4 at 4.1 eV and 5.2 at 7.5 eV.", "The mean index rises by 0.3060 from 656 to 486 nm, for an Abbe number of 5.1, which doesn't count, since the crystal absorbs at or near those wavelengths.", "Sunlight (AM1.5G) offers 15.6 mA/cm² above the band gap of 1.96 eV, of which a film 500 nm thick on a mirror, with no reflection at its front, absorbs 7.2 by direct transitions. With only the radiative loss of a perfect absorber with that gap, a film's efficiency would be 10.9%. With so indirect a gap a real film also absorbs with a phonon's help, as silicon does, and could be far more efficient."]}, "run_times": {"this_property": ["HSE06 single point with band energies (10 atoms, 80 k-points, bands at 5 k-points): 28 s on 16 vCPUs (Intel Xeon).", "r²SCAN+rVV10 single point with independent-particle optics (10 atoms, 80 k-points, 94 bands, k·p interpolation between the k-points): 66 s on 4 vCPUs (Intel Xeon).", "r²SCAN+rVV10 single point with independent-particle optics (10 atoms, 80 k-points, 1 k-point for the optics, 19 empty bands): 45 s on 4 vCPUs (Intel Xeon).", "Together these used 15 vCPU-minutes."]}}